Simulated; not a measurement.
{"property": "XPS core-level shifts at a defect", "host": "β-Si₃N₄", "formula": "Si3N4", "space_group": "P6_3/m", "defect": "a vacancy of N next to an interstitial H", "symbol": "v_N–H_i(-2)", "charge": -2, "series": ["Core-level shifts of the host's atoms around an interstitial guest next to a vacancy of N in β-Si₃N₄"], "method": "Every value is calculated by DFT, and not measured, in the plane-wave PAW program VASP 6.6.1. The cell has 168 sites, on a lattice from r²SCAN in our DFT code, with one mean-value k-point, a cutoff of 410 eV and the PAW files H, N and Si_GW. The start is the lowest state of this charge in an earlier search of many sites, shapes and spins, in r²SCAN and HSE06. Its relaxation is in the meta-GGA r²SCAN, as a closed shell. That state's bonds, charges and core levels are used to choose at most three atoms, within 5.5 Å of the defect. On that structure, r²SCAN, the screened hybrid HSE06 and the GGA PBEsol give each one's binding energy as the difference of two total energies (ΔSCF), without and with a whole core hole. Its electron leaves the cell, the valence electrons relax, and the atoms and the other core electrons are held. The hole has no spin, and there is no spin–orbit coupling. Such an energy holds a constant of the PAW file, so only its shift is given, from a reference in the same supercell. Our own code aligns each cell with the perfect one by its far atoms' core levels, and takes out the potential of a charged defect's images, as Kumagai and Oba's point charges (Phys. Rev. B 89, 195205) in the crystal's calculated static permittivity. Bader charges are from critic2, with the smooth valence density summed in the whole density's basins, so they can differ from all-electron ones. The warm-ups start from neutral atoms' density, which in a charged cell draws a harmless warning from VASP's mixer (BRMIX).", "definitions": "A positive shift is to a higher binding energy. It's that between two peaks of one sample, with one Fermi level, in the limit of few defects. A defect that moves the Fermi level also moves all the peaks together, which isn't counted. A charged defect's own potential is counted, with no screening by free carriers or by a nearby defect of the other sign. The initial-state part is from the Kohn–Sham core level in the ground state, and the screening part is the rest, which is negative where the electrons screen the hole better than at the reference. The final state is the one that an SCF with a closed shell reached, and there are no satellites, widths or intensities. Few atoms lie beside a dilute defect, so a shift doesn't show that its peak could be seen. A small v is a vacancy.", "lab_check": "This method missed its lab check, whose mark was a mean miss of 25%. On 36 shifts of a host's atom with one or two known bonds changed, r²SCAN's mean miss was 0.63 eV, or 56% of the measured shifts' mean size (59% in HSE06 and 52% in PBEsol). Of the 34 that were measured at 0.3 eV or more, it gave 33 the right sign and 1 almost no shift, but it gave the smaller shift of Si–H in silicon the wrong sign. All are lines of O, C, Si, Ge or As, so no metal's line was checked, and none was measured at a lone defect in a bulk crystal. They are of the same bond at a surface, at an interface or in a film, where its strain, screening and charge differ. Our shift was too large in 13 of the 14 where our defect was charged (mostly O–H), and too small in 15 of the 22 where it was neutral. On 6 shifts between two forms of a guest, mostly in heavily doped or implanted samples, r²SCAN's mean miss was 2.55 eV (89%), with every sign right. Most of that miss is from two shifts in SiO₂ between forms of opposite charge, which it made about 2.5 times too large.", "known_error": "In our tests in r²SCAN, a cell about twice as large moved 35 shifts at 16 charged defects by a mean 0.02 eV (1.5% of their mean size) and at most 0.08, and 12 shifts at 6 neutral ones by a mean 0.04 eV (6%) and at most 0.15, at a deep defect in silicon. A cutoff of 600 eV with harder PAW files for the light elements moved 20 shifts by a mean 0.01 eV (0.7%). Like atoms' core levels in the perfect cells differ by up to 0.04 eV, and mostly by under 0.01, so a shift of under 0.1 eV means little. Searching 61 defects again, with three times the random moves, found a lower state at 7 of their 183 stable charges (4%).", "notes": ["H has no core level.", "In our tests on a few gas molecules, the frozen core of this PAW file for Si made Si 2p shifts about 10% larger than all-electron ΔSCF's in PySCF with bonds to F or Cl, and about 20% with bonds to O."], "lines": [{"line": "Si 2p", "atom": "Si2", "which": "the Si whose bonds the defect changes most, or one of several such, which is on or near a site of its own, 1.1 Å from the nearest part of the defect", "neighbours_in_r²SCAN": "1 H at 1.54 Å, 3 N at 1.95 to 2.08 Å and 2 Si at 2.41 Å", "Bader_charge_in_r²SCAN_e": 2.5, "against": "the line of Si in the perfect crystal", "shift_eV": {"r²SCAN": -2.6, "HSE06": -2.51, "PBEsol": -2.45}, "agreement_between_methods": "The three methods agree on the sign. They span 0.15 eV, or 6% of their mean size.", "parts_in_r²SCAN_eV": {"initial_state": -1.92, "screening": -0.68}, "alignment_and_images_included_in_r²SCAN_eV": -0.88, "reference_sites_in_r²SCAN": [{"neighbours": "4 N at 1.73 to 1.74 Å", "Bader_charge_e": 3.08}]}, {"line": "N 1s", "atom": "N5", "which": "of the N at and around the defect, the one with the largest initial-state shift, which is on or near a site of its own, 2.5 Å from the nearest part of the defect", "neighbours_in_r²SCAN": "3 Si at 1.69 to 1.95 Å", "Bader_charge_in_r²SCAN_e": -2.27, "against": "the line of N on the same kind of site in the perfect crystal", "shift_eV": {"r²SCAN": -2.11, "HSE06": -2.12, "PBEsol": -2.01}, "shift_from_the_mean_line_of_all_its_sites_eV": {"r²SCAN": -2.01, "HSE06": -2.02, "PBEsol": -1.92}, "agreement_between_methods": "The three methods agree on the sign. They span 0.11 eV, or 5% of their mean size.", "parts_in_r²SCAN_eV": {"initial_state": -1.82, "screening": -0.29}, "alignment_and_images_included_in_r²SCAN_eV": -0.85, "reference_sites_in_r²SCAN": [{"is_this_atom's": true, "share": 0.75, "neighbours": "3 Si at 1.73 to 1.74 Å", "Bader_charge_e": -2.31, "shift_from_the_mean_eV": 0.1}, {"share": 0.25, "neighbours": "3 Si at 1.73 Å", "Bader_charge_e": -2.31, "shift_from_the_mean_eV": -0.3}]}], "structure_in_r²SCAN": {"shape": "One H lies between the sites, with 1 Si at 1.54 Å. A 3-fold site of N is empty, 1.73 Å from the H. Of the host's other atoms, these have drawn together: Si–Si from 3.05 to 2.41 Å and Si–Si from 3.05 to 2.41 Å. The empty site of N is of kind 1 of 2, which has 3 Si at 1.73 to 1.74 Å in the perfect crystal.", "largest_force_eV_per_Å": 0.03, "triplet_above_the_closed_shell_at_this_structure_and_k_point_eV": 2.39, "nearest_and_most_shifted_atoms": {"columns": "atom, x, y and z (Å from the defect's middle), Bader charge (e), and initial-state shift (eV; N 1s and Si 2p) from its own site in the perfect crystal, or for one of the defect's own atoms from its reference", "rows": ["H1 0.562 0.660 0.001 -0.67 –", "Si2 0.559 -0.876 0.002 +2.50 -1.92", "Si3 -1.240 -0.326 -1.502 +1.81 -1.99", "Si4 -1.240 -0.326 1.503 +1.81 -1.99", "N5 1.818 -0.857 -1.483 -2.27 -1.82", "N6 1.817 -0.858 1.486 -2.27 -1.82", "N7 0.722 -2.950 0.003 -2.24 -1.52", "N8 -1.561 1.457 1.465 -2.30 -0.98", "N9 -1.561 1.458 -1.463 -2.30 -0.98", "N10 3.241 1.097 -0.002 -2.31 -0.98", "Si11 -1.577 2.390 0.001 +3.07 -0.82", "N12 -2.937 -0.906 1.474 -2.31 -0.91", "N13 -2.938 -0.907 -1.477 -2.31 -0.91", "N14 -0.211 3.487 0.002 -2.32 -0.81", "Si15 3.193 0.129 1.450 +3.07 -1.15", "Si16 3.195 0.128 -1.454 +3.07 -1.16", "N17 -0.550 -0.674 -3.066 -2.34 -1.47", "N18 -0.551 -0.677 3.067 -2.34 -1.47"]}, "primitive_cell_Å": ["0.0000 0.0000 -2.9061", "3.8027 -6.5865 0.0000", "-7.6055 0.0000 0.0000"], "supercell_matrix": [[0, 2, 1], [0, 1, -1], [-4, -1, 0]], "nearest_image_Å": 13.2}, "run_times": ["r²SCAN relaxation in VASP, with core levels and a triplet's single point (168 atoms): 474 s on 16 vCPUs (AMD EPYC).", "r²SCAN relaxation of the perfect cell in VASP, with core levels and Bader charges (168 atoms): 447 s on 16 vCPUs (AMD EPYC).", "r²SCAN single point in VASP, and its Bader charges in critic2, 2 runs (168 atoms): 265 to 297 s each on 16 vCPUs (AMD EPYC, Intel Xeon).", "r²SCAN single points without a core hole and with each, in VASP, from a semilocal warm-up, 3 runs (168 atoms): 382 to 874 s each on 16 vCPUs (AMD EPYC).", "HSE06 single point without a core hole, in VASP, from a semilocal warm-up, 2 runs (168 atoms): 684 to 706 s each on 16 vCPUs (AMD EPYC, Intel Xeon).", "HSE06 single point with a core hole, in VASP, from a semilocal warm-up, 5 runs (168 atoms): 758 to 1,182 s each on 16 vCPUs (AMD EPYC, Intel Xeon).", "PBEsol single points without a core hole and with each, in VASP, from a semilocal warm-up, 3 runs (168 atoms): 148 to 369 s each on 16 vCPUs (AMD EPYC, Intel Xeon).", "PBEsol single point without a core hole, in VASP, from a semilocal warm-up (168 atoms): 168 s on 16 vCPUs (AMD EPYC)."]}